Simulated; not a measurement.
{"material": "amorphous P₁₀Te₆₄Se₂₆", "nominal_atomic_percent": {"P": 10.0, "Se": 26.0, "Te": 64.0}, "how_its_cells_were_made": "A learned potential (a NEP) cooled 6 melts of about 100 atoms (starting temperature 1200 K) at 0.7 K/ps, under 0.3 GPa, and another, PET-MAD, annealed them. VASP, in r²SCAN+rVV10 without spin, then relaxed each glass's atoms and volume at 0 K. The melts were cooled under a load, which was chosen to bring six trial glasses near their measured densities. So fast a quench leaves more disorder than a real glass has, and the composition may really crystallise or unmix.", "cell": "Number 4 of 6. One cell's values scatter about the glass's.", "atoms_in_the_cell": {"P": 10, "Se": 26, "Te": 64}, "structure": {"method": "A learned potential's quench, last relaxed in r²SCAN+rVV10 by our DFT code.", "cubic_cell_side_angstrom": 15.097, "positions_angstrom": {"P": [[6.05, 13.14, 1.19], [11.86, 13.81, 6.2], [5.63, 4.84, 2.59], [11.14, 0.74, 10.46], [3.94, 3.26, 5.61], [3.62, 3.9, 0.01], [10.08, 0.6, 8.43], [14.81, 7.49, 7.49], [9.72, 2.77, 8.69], [3.94, 3.46, 2.16]], "Se": [[14.26, 6.89, 5.41], [13.53, 12.7, 7.25], [5.79, 11.86, 3.06], [9.25, 0.29, 11.66], [5.87, 4.22, 4.77], [2.41, 11.4, 10.89], [11.8, 0.88, 6.97], [1.04, 9.37, 7.43], [7.96, 14.22, 1.92], [10.84, 5.57, 3.98], [11.33, 3.06, 10.33], [7.41, 8.51, 2.95], [7.73, 2.86, 9.51], [7.6, 5.34, 14.4], [7.28, 12.0, 14.69], [12.31, 13.97, 4.11], [4.72, 2.79, 7.56], [4.02, 14.14, 8.39], [1.37, 3.34, 14.95], [8.58, 2.83, 2.27], [5.01, 7.75, 11.67], [10.18, 3.98, 6.85], [1.22, 12.97, 12.27], [3.53, 6.2, 0.17], [10.09, 12.76, 6.98], [11.4, 12.45, 0.94]], "Te": [[0.77, 2.36, 3.8], [5.52, 3.39, 12.05], [12.42, 2.33, 0.99], [10.62, 1.22, 2.83], [5.84, 11.22, 6.59], [13.95, 6.67, 12.65], [7.99, 4.6, 11.84], [0.56, 3.12, 11.18], [14.43, 10.78, 3.73], [14.38, 6.03, 1.78], [0.24, 5.38, 9.14], [14.85, 0.24, 2.16], [12.99, 4.18, 3.33], [3.61, 4.57, 10.26], [2.11, 5.06, 5.46], [2.17, 9.46, 5.1], [9.61, 9.13, 1.81], [3.95, 6.74, 2.7], [5.08, 5.8, 8.26], [10.38, 10.9, 3.91], [12.44, 6.62, 14.95], [9.42, 6.13, 8.16], [2.66, 6.76, 11.93], [4.82, 8.68, 5.84], [10.72, 11.47, 13.0], [12.68, 8.9, 4.68], [4.81, 8.47, 9.15], [0.23, 3.62, 6.88], [1.95, 9.51, 13.43], [14.43, 9.55, 12.59], [8.18, 11.06, 9.58], [4.92, 11.91, 10.98], [5.8, 10.45, 13.21], [14.04, 10.12, 1.03], [3.26, 1.07, 12.04], [1.5, 13.51, 3.47], [12.96, 8.78, 8.6], [3.82, 10.45, 2.08], [1.19, 8.44, 0.83], [5.06, 1.26, 1.9], [10.78, 11.67, 10.28], [12.66, 0.44, 13.79], [0.39, 14.21, 6.62], [10.14, 14.14, 13.83], [6.67, 1.54, 14.67], [13.7, 13.05, 0.04], [3.2, 12.3, 6.74], [13.45, 3.52, 12.73], [9.18, 9.79, 6.2], [8.42, 13.72, 4.42], [7.98, 7.88, 14.44], [14.52, 13.94, 10.78], [11.68, 6.66, 9.71], [6.91, 0.66, 5.7], [7.98, 8.34, 10.36], [1.63, 0.87, 14.35], [3.06, 0.93, 4.64], [6.53, 14.27, 7.99], [8.33, 7.38, 5.06], [2.48, 12.57, 0.99], [0.38, 0.84, 9.15], [5.39, 14.74, 13.09], [9.53, 5.15, 1.81], [9.89, 8.0, 12.42]]}}, "density": {"method": "The volume that VASP's r²SCAN+rVV10 gave after the learned potential's quench.", "known_error": "It was about 4% under the measured density in 32 chalcogenide glasses and films.", "g_per_cm3": 5.08}, "thermal_conductivity": {"method": "Calculated by the harmonic theory of Allen and Feldman, in r²SCAN+rVV10 without spin, by our plane-wave PAW DFT code. That relaxed the cell's atoms again at its volume, to 0.003 eV/Å, and found its force constants by perturbation theory, at 300 eV and Γ. They were interpolated to 4×4×4 wavevectors, with the long-ranged forces of the Born charges. A mode's diffusivity sums its couplings to the others by the heat flux, and we gave that sum's delta function a Gaussian's standard deviation of 0.28 meV, which is four spacings of the lower half of the modes. The modes have Bose–Einstein statistics, and the structure is frozen at every temperature. Anharmonicity, the long free paths of sound waves, any electrons' heat and a film's interfaces are left out.", "known_error": "It usually reads low, and it failed its check on changes. For about 35 chalcogenide glasses and films at room temperature, it gave a median of about 0.75 of the measured value, and 0.6 to 1.15 for eight in ten. Most bulk selenides read about 0.7, as did Ge₂Sb₂Te₅, the best-measured film, while one laboratory's films and two Te-rich glasses mostly read high. It followed the changes among bulk Ge–Ga–Se glasses, but among like tellurides it did worse than assuming none. Other temperatures are unchecked, and many such glasses soften or crystallise below 600 K.", "cautions": ["Some of these results are doubtful; see the notes after them."], "at_300_k_w_per_m_k": 0.132, "along_x_y_and_z_at_300_k_w_per_m_k": [0.116, 0.139, 0.142], "by_temperature_w_per_m_k": {"100 K": 0.125, "150 K": 0.129, "200 K": 0.131, "250 K": 0.132, "300 K": 0.132, "400 K": 0.133, "500 K": 0.133, "600 K": 0.133}, "notes_on_the_results": {"cautions": ["In this cell, some interpolated modes away from Γ are imaginary, and are left out."]}}, "dielectric_response": {"method": "Perturbation theory in r²SCAN+rVV10 by our DFT code, on one shifted k-point, with the ions' part from the harmonic modes at Γ. One soft mode can dominate that part in a cell.", "known_error": "These weren't checked against measurements, and defect levels in a quenched cell's gap can inflate them. In 99 chalcogenide cells the electronic constant was a median 6% above that of a method in VASP, and the static one 9%. In this cell, the program warned that the k-points may be too few for this response.", "electronic_dielectric_constant": 15.4, "static_dielectric_constant": 35.1, "mean_born_charges_e": {"P": 1.19, "Se": -1.37, "Te": 0.37}}, "run_times": ["r²SCAN+rVV10 relaxation, perturbation theory with a field and Allen–Feldman sums in our DFT code (100 atoms): 2,765 s on 16 vCPUs (AMD EPYC)."]}